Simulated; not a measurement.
{"formula": "EuTe", "space_group": "Fm-3m", "property": "relaxed structure and ground state", "method": {"name": "vdW-DF-cx", "program": "VASP 6.6.1", "in_general": "The crystal is relaxed with density functional theory in VASP, a plane-wave PAW code, using vdW-DF-cx, a nonlocal van der Waals functional, with spin. DFT starts from a learned potential's guess (PET-MAD or PET-OMat) where that lies near the starting structure, and from the starting structure too where the guess goes far. A few collinear magnetic orders are tried wherever a moment survives, and the relaxation keeps the starting symmetry unless such an order lowers it. All this is at 0 K, for perfectly ordered crystals, without zero-point energy, spin–orbit coupling or a Hubbard U. VASP gives the energies, forces and stresses, and our own optimiser moves the atoms and the cell, with the stress corrected for the finite cutoff.", "caveats": ["The ground state's runs didn't search the filling of the open d or f shell, so a state of lower energy, perhaps with a gap, may have been missed."]}, "caution": "Some of these results are doubtful; see the notes after them.", "values": {"volume_Å3_per_atom": 33.01, "density_g_per_cm3": 7.03, "formation_energy_eV_per_atom": -1.722, "band_gap_eV": 0.0, "magnetic_order": "ferromagnetic", "net_spin_moment_μB_per_formula_unit": 6.99, "largest_atomic_spin_moment_μB": 6.81}, "structure": {"cell": {"a": 6.415}, "sites": [["Eu", "4a", 0, 0, 0], ["Te", "4b", 0.5, 0.5, 0.5]], "relaxed_in": "vdW-DF-cx", "starting_structure": "a measured one from the Crystallography Open Database", "before_relaxation": {"space_group": "Fm-3m", "cell": {"a": 6.572}, "sites": [["Eu", "4a", 0, 0, 0], ["Te", "4b", 0.5, 0.5, 0.5]]}}, "measured": ["Measured at an unlisted temperature: a = 6.572 Å (Klemm and Senff, Zeitschrift für anorganische und allgemeine Chemie, 1939; COD 1010578). Cells that old were often given in kX units, and so may be 0.2% too short. The relaxed volume is 7.0% smaller."], "notes_on_the_results": {"notes": ["Relaxed EuTe: space group Fm-3m, 2 atoms in the primitive cell, 33.01 Å³ per atom, 7.03 g/cm³", "Neighbours: Eu has 6 Te at 3.21 Å [EuTe₆ octahedron]. Te has 6 Eu at 3.21 Å.", "Formation energy: −1.722 eV per atom, from bcc Eu (space group Im-3m, antiferromagnetic in vdW-DF-cx) and trigonal Te (space group P3_121).", "Magnetism: ferromagnetic, with a net moment of 6.99 μB per formula unit (μ₀M = 1.234 T). The pairs that Te bridges at over 140° are Eu–Te–Eu at 6.42 Å (180°). The moments within atomic spheres, whose radii are about 0.4 of each atom's shortest bond and so grow with it, are Eu 6.81, Te −0.06 μB.", "This is the lowest state found from five collinear starts. On the structure relaxed from parallel spins, rougher runs with fewer k-points give the states these energies in meV per Eu, by the share of Eu–Eu pairs that are opposed: parallel, 0; 1/4 at 4.53 Å and half at 6.41 Å, +10.1; 2/3 at 4.53 Å and none at 6.41 Å, +19.9; half at 4.53 Å and all at 6.41 Å, +21. With each relaxed and with the full k-points, the best other state of short period lies 19.2 meV per Eu higher. An order that turns over less often, as with two layers up and two down, or unevenly, as with one spin in four, lies closer to parallel spins, at +10.2 meV per Eu with the full k-points, but isn't counted as the best other state. The list leaves out further states, from +25 up.", "Band gap (vdW-DF-cx): none, as the valence and conduction bands overlap, by at least 0.35 eV. The density of states at the Fermi level, averaged over about 0.1 eV, is 0.45 per eV per atom. Its spin polarisation is 81%, in favour of the majority spin. It isn't a half-metal: the minority spin has a gap of 1.39 eV, but the Fermi level lies 0.19 eV above it. But vdW-DF-cx puts europium's filled 4f states too high, which often closes a gap, and makes what is said of the two spins unreliable. The electrons here nearly fill whole bands, so the real crystal may well be a semiconductor."], "on_the_method": {"caveats": ["The density of states at the Fermi level, averaged over about 0.1 eV, is 0.45 per eV per atom. Its spin polarisation is 81%, in favour of the majority spin. It isn't a half-metal: the minority spin has a gap of 1.39 eV, but the Fermi level lies 0.19 eV above it. But vdW-DF-cx puts europium's filled 4f states too high, which often closes a gap, and makes what is said of the two spins unreliable."]}}, "run_times": {"this_calculation": ["VASP, vdW-DF-cx single point, 9 runs (spin-polarised): from 26 s (2 atoms, 9×9×9 k-mesh, light settings) to 5.0 min (8 atoms, 432 k-points) on 16 vCPUs, summing to 17 min.", "The learned potential PET-OMat, finite-difference Hessian to precondition DFT's relaxation, 3 runs: from 7 s (2 atoms) to 9 s (4 atoms) on 4 vCPUs (AMD EPYC), summing to 24 s.", "VASP, vdW-DF-cx relaxation, 3 runs (spin-polarised, 3 steps): from 1.8 min (2 atoms, 9×9×9 k-mesh) to 9.2 min (4 atoms, 864 k-points) on 16 vCPUs, summing to 14 min.", "VASP, vdW-DF-cx single point with band energies (2 atoms, 12×12×12 k-mesh, bands at 77 k-points, spin-polarised): 64 s on 16 vCPUs (AMD EPYC).", "Together these used 8.5 vCPU-hours."]}}